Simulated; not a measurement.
{"property": "adsorption energy", "adsorbate": "Pt(MeCp)Me3", "adsorbate_name": "trimethyl(methylcyclopentadienyl)platinum", "adsorbate_formula": "C9H16Pt", "surface": "a free monolayer of WS₂", "series": ["Adsorption of Pt(MeCp)Me3 on layered materials, changing the material"], "definition": "The energy of the slab with one adsorbate, less those of the relaxed clean slab and the free adsorbate, so that a negative one means binding. It has no zero-point, thermal or spin–orbit term.", "method": "Plane-wave PAW DFT, with a dipole correction and Gaussian smearing of 0.01 eV, extrapolated to none. r²SCAN+rVV10 relaxed the slabs at a cutoff of 570 eV with a shifted 2×2 mesh. rev-vdW-DF2, RPBE-D3, HSE06-D3 and ωB97M-V are self-consistent single points on those structures, at 510 eV (570 for ωB97M-V). D3 is the dftd3 library's, with zero damping for RPBE and Becke–Johnson damping for HSE06. The free adsorbate is in a box, at Γ, relaxed from a conformer that the learned potential OrbMol chose. The DFT code's cutoffs are the middle of a smooth edge, and its single points have its search for lower electronic states. The slab's runs have no spin, and that with the adsorbate was tested for a magnetic state.", "slab": "The sheet has the bulk crystal's lattice, and one atom is held so that it can't drift. Its cell has 32 S and 16 W, and one adsorbate on one side, which is 0.72 per nm².", "search": "The learned potential PET-MAD with D3 and another learned potential proposed poses from 240 starts and 48 further moves. DFT took a few steps in 14 trials, and went on to relax 4. The search was for the whole molecule, and didn't look for its reactions, whose products may lie much lower. A further search with PET-MAD, from 80 more starts, let the molecule's ligands slip on its metal, and DFT's trials include its best whole poses. Starts were put in contact, so a barrier may lie between the gas and a structure here.", "known_errors": "Against 9 measured energies of hydrocarbons, N₂ and CO on graphite or graphene, r²SCAN+rVV10 passed our check. It missed them by 0.01 eV on average (3% of their mean), and changes between like cases by 0.02 eV (7%). The other methods' errors in the energies were 6% in rev-vdW-DF2 and 6% in RPBE-D3. None of those adsorbates had Pt, so this case counts as unchecked. In 76 adsorptions of molecules on silicon and, less often, its oxide and nitride, mostly weak ones, the mean differences from our values corrected to CCSD(T) were 8% (0.05 eV) for r²SCAN+rVV10, 10% for rev-vdW-DF2, 12% for ωB97M-V, 15% for RPBE-D3 and 17% for HSE06-D3. In 70 random cases, two searches that were at least as thorough as this one differed by over 0.05 eV in five (by up to 1.2 eV, or about 50%), and in a sixth only one of them found a minimum with the molecule whole. So a lower structure is missed in a few per cent or more. In 25 cases, 1.3 to 2 times the area moved the energy by 0.02 eV on average (1%), and 0.19 at most. In 27 cases on nine crystalline faces, a slab half as thick again moved it by 0.01 eV on average (1%) and 0.08 at most, but on rutile TiO₂(110) the thickness moved it by up to 0.3 eV (12%).", "adsorption_energy_eV": {"r²SCAN+rVV10": -0.56, "rev-vdW-DF2": -0.54, "RPBE-D3": -0.69, "HSE06-D3": -0.89, "ωB97M-V": -0.7}, "agreement": "The 5 functionals agree on the sign. They span 0.35 eV, or 62% of r²SCAN+rVV10's value.", "log10_of_the_desorption_rate_per_s": {"about": "Only an estimate, which takes the binding energy for the barrier. Its prefactor of 1e16 per second is assumed, and could be off by two or three powers of ten. Each 0.1 eV of error in the energy is about another, and r²SCAN+rVV10 mostly binds too strongly, so the true rate is probably higher, and may lie outside the range. A reaction may come first.", "150 °C": {"r²SCAN+rVV10": 9, "range_over_the_functionals": [5, 10]}, "300 °C": {"r²SCAN+rVV10": 11, "range_over_the_functionals": [8, 11]}}, "in_r²SCAN+rVV10": {"geometry": {"about": "A bond here is a distance within 0.4 Å of the sum of two covalent radii, or 0.3 Å with H.", "binding": "No atom of it is within bonding distance of the surface, and it has no ordinary hydrogen bond.", "pair_that_comes_nearest_to_a_bond_ang": {"adsorbate H to surface S": 2.83}, "height_of_its_lowest_C_over_the_outermost_S_ang": 3.27, "largest_move_in_the_slab_but_for_H_ang": {"S": 0.01}, "shortest_distance_to_its_periodic_images_ang": 6.25}, "parts_of_the_energy_eV": {"straining_the_slab": 0.0, "straining_the_adsorbate": 0.01, "between_its_periodic_images_without_the_slab": -0.01, "joining_the_two_in_those_shapes": -0.56}, "rVV10's_term_within_the_whole_eV": -0.47, "bader_charges_e": {"net_on_the_adsorbate's_atoms": 0.0}, "dipole_of_the_free_adsorbate_debye": 1.8, "shift_of_the_vacuum_level_on_adsorption_eV": -0.14, "structure": {"about": "In Å, from the slab's nearest atom, with z along the outward normal.", "cell_ang": [[12.682, 0.0, 0.0], [-6.341, 10.983, 0.0], [0.0, 0.0, 24.0]], "adsorbate": ["Pt 3.39 2.07 4.25", "C 1.44 1.89 5.51", "C 1.04 2.10 4.16", "C 0.25 3.25 3.64", "C 1.51 0.98 3.40", "C 2.18 0.09 4.29", "C 2.14 0.64 5.59", "H 1.23 2.56 6.33", "H 0.60 3.56 2.65", "H 0.32 4.11 4.31", "H -0.80 2.97 3.55", "H 1.35 0.83 2.34", "H 2.65 -0.84 4.01", "H 2.56 0.20 6.48", "C 4.76 2.83 5.59", "H 4.27 3.60 6.19", "H 5.61 3.28 5.07", "H 5.11 2.03 6.23", "C 3.66 3.86 3.27", "H 3.30 4.67 3.91", "H 3.06 3.83 2.36", "H 4.70 4.04 3.01", "C 5.06 1.35 3.28", "H 4.73 0.78 2.41", "H 5.72 2.15 2.95", "H 5.61 0.69 3.95"], "nearest_atoms_of_the_slab": ["S 0.00 0.00 0.00", "S 3.18 5.50 0.00", "S 1.59 2.75 0.00", "S 3.18 0.00 0.01", "S 6.35 0.00 0.00", "S 4.76 2.75 0.00", "S 0.01 5.50 0.01", "S -1.58 2.75 0.01", "S 6.34 5.49 0.01", "S 7.93 2.75 0.01"]}}, "orbital_levels_from_the_vacuum_eV": {"about": "A thin slab's edges differ from a thick crystal's, and may be those of either face. An empty level within 1.2 eV of the vacuum is left out.", "r²SCAN+rVV10": {"clean_slab_over_the_whole_zone": {"highest_filled": -5.95, "lowest_empty": -3.98}, "free_adsorbate": {"highest_filled": -5.28}, "clean_slab_on_the_mesh": {"highest_filled": -6.01, "lowest_empty": -3.9}, "with_the_adsorbate_on_the_mesh": {"highest_filled": -5.28, "lowest_empty": -3.76, "shares_of_those_on_the_adsorbate": [0.98, 0.0]}}, "HSE06": {"clean_slab_over_the_whole_zone": {"highest_filled": -6.12, "lowest_empty": -3.79}, "free_adsorbate": {"highest_filled": -5.83}, "clean_slab_on_the_mesh": {"highest_filled": -6.19, "lowest_empty": -3.69}, "with_the_adsorbate_on_the_mesh": {"highest_filled": -5.78, "lowest_empty": -3.59, "shares_of_those_on_the_adsorbate": [0.97, 0.0]}}}, "runs_below": "They are those on the slab with its adsorbate, and any that ran out of memory. The references' had like inputs, and are left out with their warnings. The first steps were stopped after six on purpose, which the DFT code can call a failure.", "run_times": ["relaxations with a learned potential, and not DFT (74 atoms): 41 s on one shared H100.", "search for poses with the learned potential PET-MAD-S 1.6.0 and D3, 2 runs (74 atoms): 597 to 787 s each on 16 vCPUs (AMD EPYC, Intel Xeon).", "r²SCAN+rVV10 first steps from several poses in the DFT code, 4 runs (74 atoms): 209 to 1,625 s each on 8 vCPUs (AMD EPYC, Intel Xeon).", "r²SCAN+rVV10 relaxation, 5 runs (74 atoms): 220 to 417 s each on 8 vCPUs (AMD EPYC, Intel Xeon).", "r²SCAN+rVV10 single point, 2 runs (74 atoms): 544 to 548 s each on 8 vCPUs (Intel Xeon).", "rev-vdW-DF2 and RPBE single points (74 atoms): 78 s on 8 vCPUs (Intel Xeon).", "HSE06 single point (74 atoms): 1,407 s on 8 vCPUs (Intel Xeon).", "run in the DFT code that needed more memory: 1,135 s on 8 vCPUs (AMD EPYC).", "ωB97M-V single point (74 atoms): 2,067 s on 16 vCPUs (AMD EPYC)."]}